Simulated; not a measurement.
{"formula": "Ti11Ni4", "space_group": "P4_2/mnm", "property": "magnetic ground state among collinear orders", "method": {"name": "r²SCAN", "program": "dft", "known_error": "On metals with no moment on V to Ni or in an f shell in our tests, it told rightly whether a magnet has a net moment or is an antiferromagnet in 4 of 7, gave moments to 7 of 18 that have no magnetic order, and made weak magnets' moments several times too large. Its competing phases and elements may have used any of our builds. Put on one zero, their energies agreed within 0.13 meV per atom in nine of ten, but about one magnetic run in fifty ended in another state."}, "notes": ["The moments are spins alone, and a site's is that within a sphere whose radius is about 0.4 of its atom's shortest bond.", "A label such as Ti2 counts that element's sites, in the structure's order."], "caution": "Some of these results are doubtful; see the notes after them.", "values": {"magnetic_order": "antiferromagnetic", "kind_of_order_is_decided_in_this_method": false, "net_moment_μB_per_formula_unit": 0.0, "site_moments_μB": {"Ti2": [0.26, -0.26], "Ti3": [0.33, -0.33]}, "list_of_orders": [{"order": "the ground state's order (spins opposed in all of the Ti3–Ti3 pairs at 3.04 Å and none at 4.51 Å)", "energy_meV_per_magnetic_atom": -4.0}, {"order": "spins opposed in all of the Ti3–Ti3 pairs at 3.04 Å and all at 4.51 Å (0.4 μB on only 2/5 of the Ti)", "energy_meV_per_magnetic_atom": -2.6}, {"order": "spins opposed in all of the Ti4–Ti4 pairs at 2.58 Å, half of the Ti3–Ti4 pairs at 2.94 Å, half of the Ti3–Ti3 pairs at 3.04 Å and none at 4.51 Å", "energy_meV_per_magnetic_atom": -2.3}, {"order": "parallel spins", "energy_meV_per_magnetic_atom": 0}]}, "structure": {"cell": {"a": 9.46, "c": 4.961}, "sites": [["Ti", "2a", 0, 0, 0], ["Ti", "4f", 0.3961, 0.3961, 0], ["Ti", "8i", 0.1265, 0.4634, 0], ["Ti", "8j", 0.1926, 0.1926, 0.2602], ["Ni", "8i", 0.0606, 0.7436, 0]], "relaxed_in": "r²SCAN", "starting_structure": "a calculated one from the Open Quantum Materials Database"}, "ground_state": {"method": "r²SCAN", "program": "dft", "energy_above_hull_meV_per_atom": 5}, "notes_on_the_results": {"notes": ["By their coarse meshes of k-points, the list's energies can be several meV off.", "The magnetic order is undecided, since the lowest states are too close to rank with confidence. One of them has a net moment of 1.1 μB per formula unit, and the values are for another. Spins are parallel out to 2.78 Å, and opposed in all of the Ti3–Ti3 pairs at 3.04 Å. The spins form alternating (001) layers, 2.5 Å apart. DFT often gives a metal weak moments that the real one lacks, so this one's may not be real.", "This is the lowest state found from 54 collinear starts. The list's distances and energies, per magnetic atom, are from rougher runs with fewer k-points, on the structure relaxed from parallel spins. With the full k-points, and relaxed only where that promised a gain, this state lies 3.9 meV per magnetic atom below parallel spins. Relaxing this order promised next to no gain, so its structure is the one to which the parallel start relaxed. The list leaves out further states, from −1.4 up. The atoms that count as magnetic here are 6/11 of the Ti."]}}